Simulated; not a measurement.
{"formula": "CrO3", "space_group": "P2_1/c", "property": "lattice thermal conductivity", "of": {"temperature_K": 300}, "method": {"name": "the phonons' Boltzmann equation with three-phonon, four-phonon and isotope scattering, and wave-like tunnelling between branches, on forces from r²SCAN+rVV10", "program": "The DFT code, phono3py 4.13 and FourPhonon 1.3, with our own scripts for the force constants", "known_error": "In our tests near 300 K, some in PBEsol, crystals that were too anharmonic for this method or had imaginary modes came out at 0.3 to 4 times the measured value."}, "notes": ["An element's sites are numbered in the order in which the structure lists them.", "Wavevectors q are in the reciprocal axes of the conventional cell.", "The remaining notes are on the crystal's structure and ground state.", "The gap in r²SCAN+rVV10 is typically 20 to 30% too narrow, by our tests."], "caution": "Some of these results are doubtful; see the notes after them.", "values": {"conductivity_W_per_m_K": null}, "structure": {"cell": {"a": 6.289, "b": 4.623, "c": 8.257, "beta": 107.9}, "sites": [["Cr", "4e", 0.1735, 0.0146, 0.2927], ["O", "4e", -0.0034, 0.2426, 0.6502], ["O", "4e", 0.3138, 0.1805, 0.4549], ["O", "4e", 0.3307, 0.6365, 0.7046]], "relaxed_in": "r²SCAN+rVV10", "starting_structure": "a calculated one from the Alexandria database"}, "ground_state": {"method": "r²SCAN+rVV10", "program": "dft", "energy_above_hull_meV_per_atom": 78, "magnetic_order": "none"}, "notes_on_the_results": {"notes": ["The conductivity isn't settled, since the calculation gives its phonons a mean width of 8.8% of their frequencies, which is too wide for the method, whose limit is 8%. That width may be the method's error, since the crystal has stiff bonds, with phonons up to 1108 cm⁻¹, and where such bonds swing, as in a molecular ion, this method can overstate four-phonon scattering. Without four-phonon scattering, whose calculated rates are unsure once they are so high, the mean width would be 3.4%. The fitted force constants give no imaginary phonon.", "Much of the heat would pass by tunnelling between modes, which this method overestimates in a crystal of weakly bound layers, chains or molecules. The solution itself came to 0.87 W/(m K), as a mean over directions. That and the figures below may be far off, and count as no values. In our tests, crystals that were too anharmonic mostly came out at 0.4 to 0.9 times their measured conductivities, but CuI at 4 times. The force constants were fitted to the forces in 86 randomly displaced supercells, with Born charges found by perturbation theory with r²SCAN.", "By direction, the solution came to 0.64 W/(m K) along a, 1.33 along b and 0.58 along c, and its principal values are 0.54, 0.72 and 1.33. The lowest lies 27° from c. The lowest isn't settled, since much of it is tunnelling between modes, which this method overestimates across weakly bound layers or chains. The middle principal value, 0.72, may be too high, since 43% of it is tunnelling between modes, which this method overestimates across weakly bound chains or molecules.", "The heat capacity is 2.02 MJ/(m³ K). In displacements as large as classical thermal motion's, the cubic forces are 15% of the harmonic ones. The strongest bonds set that figure, which says little of a loosely held atom. Over all the modes, most of which carry little heat, the phonons' widths are on average 8.8% of their frequencies, and would be 3.4% without four-phonon scattering. Four-phonon collisions make 40% of the scattering of those that carry the heat.", "Half of the heat is carried by phonons below 257 cm⁻¹, and nine tenths below 762, in a spectrum that reaches 1108 and whose widest gap runs from 410 to 568. Half is carried by free paths of over 2.2 nm, in modes that hold 2.6% of the heat capacity. Half is carried by phonons that are faster than 2.0 km/s, and half by those that live longer than 0.56 ps. These medians follow whichever modes still carry the heat, so more scattering can raise them.", "By frequency, in steps of 100 cm⁻¹ from zero, the shares of the heat are 45, 4, 7, 5, 0, 2, 12 and 23%, with 3% above 800. By branch, counted from the lowest at each wavevector, the first 6 carry 11, 13, 12, 3, 2 and 2%, and the other 42 together 57%.", "These are the 8 modes with the largest shares of the heat on this mesh of 539 wavevectors, each with its number of equivalent wavevectors, its frequency, speed and lifetime, and their joint share: branch 38 at q = (0, 1/11, 1/7), ×4, 762 cm⁻¹, 20 km/s, 0.47 ps, 1.8%; branch 38 at q = (1/7, 1/11, 0), ×4, 716 cm⁻¹, 18 km/s, 0.54 ps, 1.7%; branch 38 at q = (1/7, 1/11, −1/7), ×4, 722 cm⁻¹, 18 km/s, 0.55 ps, 1.7%; branch 2 at q = (0, 0, 1/7), ×2, 12 cm⁻¹, 2.4 km/s, 17 ps, 1.7%; branch 3 at q = (1/7, 0, 0), ×2, 24 cm⁻¹, 2.9 km/s, 6.2 ps, 1.2%; branch 3 at q = (0, 0, 1/7), ×2, 16 cm⁻¹, 3.1 km/s, 6.2 ps, 1.1%; branch 3 at q = (0, 1/11, 1/7), ×4, 23 cm⁻¹, 2.6 km/s, 3.8 ps, 0.9%; branch 38 at q = (1/7, 1/11, 1/7), ×4, 691 cm⁻¹, 13 km/s, 0.44 ps, 0.9%. The modes nearest Γ also stand for the longer waves that the mesh misses, so their shares, and those of the lowest frequencies, depend on the mesh. The four-phonon rates are sampled at random, so the lifetime and share of a mode that is scattered mostly that way can be far off.", "It would be 55% higher without four-phonon scattering, the same with one isotope of each element, and 1% higher by relaxation times. Tunnelling between modes gives 34% of it, or 0.29 W/(m K), which is left out of the shares of the heat above. Our own correction for the longest sound waves, which phono3py's mesh samples poorly, gives 4% of the conductivity. In grains of 100 nm, whose walls scatter every phonon, it is 0.84 W/(m K), or 97% as much. That includes 0.29 W/(m K) of tunnelling, which was calculated again with the walls' scattering added to the modes' widths. Of the heat in those grains, tunnelling aside, half is carried below 272 cm⁻¹ and nine tenths below 762, and the lowest three branches carry 34%. Tunnelling isn't calculated again for the mean values without four-phonon scattering and with one isotope of each element, but is held at 0.29 W/(m K).", "By the fitted force constants, the lowest optical mode at Γ is 40 cm⁻¹, moving the atoms mostly along b, with 53% of its kinetic energy on Cr and 47% on O (27% on O1 and 11% on O2); and the lowest mode of the waves that double the cell, at q = (0, 0, 1/2), is 30 cm⁻¹, with 53% of its kinetic energy on Cr and 47% on O (22% on O1 and 13% on O3). Under 40 cm⁻¹ the fit can be off by tens of cm⁻¹, and can hide a weak instability. A mode can be low because its atoms are heavy, so these shares needn't show which atom is held most loosely.", "At 300 K its phonons are strongly damped. Heat then also shifts their frequencies, which is left out, and can change the value by a third or more. The widths and the four-phonon share may be too high, and the conductivity too low, since the crystal has stiff bonds, with phonons up to 1108 cm⁻¹, and where such bonds swing, as in a molecular ion, this method can overstate four-phonon scattering.", "A separate calculation of its harmonic spectrum, by frozen waves, found no imaginary mode at its own wavevectors.", "The remaining notes are on the crystal's structure and ground state.", "Another structure of this formula, one from the Materials Project in space group Ama2, lies 36 meV per atom below the crystal."]}, "run_times": {"this_property": ["Drawing of randomly displaced supercells: 1 s on 4 vCPUs (AMD EPYC).", "r²SCAN+rVV10 single point, 90 runs: from 7 s (48 atoms, 8 k-points) to 35 s (48 atoms, 3×3×3 k-mesh) on 16 vCPUs, summing to 24 min.", "r²SCAN DFPT permittivity and Born charges with their ground state (16 atoms, 72 k-points, further k-points of its own for the field's response): 24 s on 16 vCPUs (Intel Xeon).", "phono3py and FourPhonon, phonon Boltzmann transport with three-phonon scattering and randomly sampled four-phonon processes, after a fit of force constants to given forces (16 atoms, 539 three-phonon q-points): 6.0 min on 16 vCPUs (AMD EPYC).", "Together these used 8.2 vCPU-hours."]}}